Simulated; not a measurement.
{"formula": "Li3AlN2", "space_group": "Ia-3", "property": "Bader charges", "method": {"name": "r²SCAN, with Bader's analysis of the density", "program": "our DFT code", "known_error": "In our tests on over 100 crystals, our DFT code's and VASP's mean charges of an element differed by 0.01 e in the median, and by about 0.3 e at most, in perchlorates, where our DFT code's match a calculation with all the electrons."}, "notes": ["A Bader charge is not an oxidation state: in a salt it's usually smaller, and in an alloy it also counts how the atoms share the space.", "Our own script averages the atoms' charges, and gives any maximum of the density on a bond between two like atoms of a non-metal or metalloid to those atoms.", "The remaining notes are on the crystal's structure and ground state.", "The gap in r²SCAN is typically 20 to 30% too narrow, by our tests."], "structure": {"cell": {"a": 9.425}, "sites": [["Li", "48e", 0.1112, 0.1515, 0.3757], ["Al", "16c", 0.1154, 0.1154, 0.1154], ["N", "8a", 0, 0, 0], ["N", "24d", 0.217, 0, 0.25]], "relaxed_in": "r²SCAN", "starting_structure": "a measured one from the Crystallography Open Database"}, "values": {"mean_charges_e": {"Li": 0.85, "Al": 2.45, "N": -2.5}, "mean_basin_volumes_Å3": {"Li": 2.9, "Al": 3.9, "N": 19.9}}, "ground_state": {"method": "r²SCAN", "program": "our DFT code", "energy_above_hull_meV_per_atom": 0, "magnetic_order": "none"}, "run_times": {"this_property": ["Our DFT code, r²SCAN single point with Bader charges (48 atoms, 5×5×5 k-mesh): 13 s on 16 vCPUs (AMD EPYC)."]}}